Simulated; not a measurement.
{"formula": "La5Sn4", "space_group": "Pnma", "property": "relaxed structure and formation energy", "method": {"name": "r²SCAN", "program": "dft", "known_error": "On alloys and other crystals with few anions or none in our tests, it missed measured formation enthalpies by 0.05 eV per atom and volumes by 1.5% on average. Its competing phases and elements may have used one too. Put on one zero, their energies agreed within 0.13 meV per atom in nine of ten, but about one magnetic run in fifty ended in another state."}, "notes": ["A learned potential took the relaxation's first steps, and DFT finished it. No distortion of lower symmetry was looked for, except any that an order of spins or orbitals brings, so the crystal may be unstable against one.", "The values with spin–orbit coupling rest on a further run, with no atom moved and the spins started along c. All the others leave it out.", "The hull is built from a list of measured and predicted phases of these elements, in the same method. Most of those were relaxed by a learned potential and then loosely by DFT, which in a few left the potential's cell as it was.", "The states at the Fermi level are averaged over about 0.1 eV.", "A label such as La1 counts that element's sites, in the structure's order.", "The formation energy is relative to double hcp La and grey Sn.", "r²SCAN puts grey tin, the reference for Sn, about 0.1 eV per atom too far below white tin, the metal (against the real difference in Mehl et al., arXiv:2010.07168). So a metal's formation energy can be about 0.1 eV too high for each Sn atom, as our fit to measured intermetallics also finds, with a wide scatter. That changes its energy above the hull only where elemental Sn is a competing phase.", "r²SCAN can give a metal moments that are too large, or that the real one lacks, and can choose the wrong order."], "caution": "Some of these results are doubtful; see the notes after them.", "values": {"formation_energy_eV_per_atom": -0.929, "energy_above_hull_meV_per_atom": 0, "cohesive_energy_eV_per_atom": 4.56, "band_gap_eV": 0.0, "states_at_fermi_level_per_eV_per_atom": 0.32, "unenhanced_sommerfeld_coefficient_mJ_per_K2_per_mol_of_atoms": 0.75, "density_g_per_cm3": 6.4, "volume_Å3_per_atom": 33.72, "magnetic_order": "ferromagnetic", "kind_of_order_is_decided_in_this_method": false, "net_moment_μB_per_formula_unit": 0.81, "formation_energy_with_spin_orbit_eV_per_atom": -0.933, "band_gap_with_spin_orbit_eV": 0.0, "states_at_fermi_level_with_spin_orbit_per_eV_per_atom": 0.33, "dimensions_of_bonding": 3, "is_polar": false, "nearest_neighbours_Å": {"Sn–Sn": 3.01, "La–Sn": 3.24}, "neighbours": {"La1": "6 Sn at 3.34 to 3.49 Å and 8 La at 3.83 to 4.01 Å", "La2": "7 Sn (6 at 3.33 to 3.55 and 1 at 4.20 Å) and 4 La at 3.89 to 4.22 Å", "La3": "6 Sn at 3.24 to 3.41 Å and 3 La (1 at 3.83, 1 at 3.89 and 1 at 3.93 Å)", "Sn1": "1 Sn at 3.01 Å and 8 La at 3.35 to 3.52 Å", "Sn2": "1 Sn at 3.01 Å and 8 La at 3.34 to 3.54 Å", "Sn3": "8 La (7 at 3.24 to 3.55 and 1 at 4.20 Å) and 1 Sn at 4.20 Å"}, "lowest_mixture_of_other_formulas": [{"formula": "La4Sn3", "space_group": "I-43d", "share_of_atoms": 0.778, "formation_energy_eV_per_atom": -0.931, "structure_is_by_analogy": true}, {"formula": "LaSn", "space_group": "Cmcm", "share_of_atoms": 0.222, "formation_energy_eV_per_atom": -0.919, "structure_is_from": "the Materials Project"}], "energy_above_that_mixture_meV_per_atom": -1}, "measured": ["Measured at an unlisted temperature: a = 8.448 Å, b = 16.260 Å and c = 8.604 Å (Atti della Accademia Nazionale dei Lincei, Classe di Scienze Fisiche, Matematiche e Naturali, Rendiconti, Serie 8 50, 186, 1971; COD 1523631). The relaxed volume is 2.7% larger. Only the cell is compared, since that entry's coordinates are uncertain.", "Measured: volume 32.83 Å³/atom (diffraction)."], "structure": {"cell": {"a": 8.573, "b": 16.369, "c": 8.65}, "sites": [["La", "4c", 0.2181, 0.25, 0.003], ["La", "8d", 0.0376, 0.1031, 0.6777], ["La", "8d", 0.1104, 0.6153, 0.8378], ["Sn", "4c", 0.092, 0.25, 0.3861], ["Sn", "4c", 0.3373, 0.25, 0.6348], ["Sn", "8d", 0.2276, 0.045, 0.026]], "relaxed_in": "r²SCAN", "before_relaxation": {"source": "a calculated one from the Materials Project", "space_group": "Pnma", "cell": {"a": 8.559, "b": 16.331, "c": 8.656}, "sites": [["La", "4c", 0.2094, 0.25, 0.0035], ["La", "8d", 0.027, 0.101, 0.6798], ["La", "8d", 0.1191, 0.617, 0.8387], ["Sn", "4c", 0.0827, 0.25, 0.3884], ["Sn", "4c", 0.3276, 0.25, 0.6375], ["Sn", "8d", 0.2211, 0.0441, 0.0316]]}}, "notes_on_the_results": {"notes": ["Another structure of this formula, one built by analogy with a form of La₅Si₄, in space group P4_12_12, lies 15 meV per atom above the crystal.", "The relaxed crystal is itself among the listed phases, one from the Materials Project, and the Materials Project or the COD lists a sample in its space group.", "The magnetic order is undecided, since a rougher run with opposed spins, which are slight within the atomic spheres, ended near or below parallel spins and wasn't followed up."]}, "run_times": {"relaxation_and_ground_state": ["The learned potential PET-MAD, first guess at the structure, which DFT may not use (36 atoms): 13 s on 4 vCPUs (Intel Xeon).", "r²SCAN single point, 10 runs: from 21 s (36 atoms, 36 k-points, light settings) to 4.6 min (72 atoms, 16 k-points, spin-polarised, light settings) on 16 vCPUs (AMD EPYC), summing to 14 min.", "r²SCAN relaxation, 2 runs (36 atoms, 36 k-points): 72 s (6 steps) and 2.2 min (spin-polarised, 5 steps) on 16 vCPUs (AMD EPYC).", "r²SCAN single point, 2 runs (36 atoms, 36 k-points, spin-polarised, light settings): 4.6 to 6.6 min each on 16 vCPUs (AMD EPYC).", "r²SCAN single point with band energies, 3 runs (36 atoms, 72 k-points, spin-polarised): from 3.6 min (bands at 27 k-points) to 5.5 min (bands at 72 k-points) on 16 vCPUs (AMD EPYC), summing to 14 min.", "r²SCAN single point with density of states (36 atoms, 18 k-points, 144-point k-mesh for the density of states, spin-polarised): 2.2 min on 16 vCPUs (AMD EPYC).", "r²SCAN+SOC single point with density of states (36 atoms, 18 k-points, 144-point k-mesh for the density of states): 59 min on 16 vCPUs (AMD EPYC).", "Together these used 28 vCPU-hours."]}}